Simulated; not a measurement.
{"formula": "BaCo(CO3)F2", "space_group": "P6_3", "property": "electric field gradients and quadrupole couplings", "method": {"name": "r²SCAN+U (U = 2.3 eV on Co)", "program": "dft", "known_error": "In our tests on 74 crystals, none a known magnet or with a U, 83 quadrupole couplings lay typically 10% from the measured ones, but small ones can be far off, and in four salts with nearly degenerate d orbitals Fe's Mössbauer splittings were mostly 1.6 to 3 times too large."}, "notes": ["The gradients are for atoms at rest. Vzz is the tensor's principal value of largest size. A coupling is the size of eQVzz/h, for the isotope's tabulated quadrupole moment Q (Stone, IAEA, INDC(NDS)-0833, 2021). A site's number counts its element's sites in the structure's order.", "The gradients are those of the magnetic state, whose order, uneven filling of the orbitals or slight distortion can give a site a gradient or an asymmetry that the structure's symmetry forbids. Where it makes a site's atoms differ, the largest is given. An NQR line leaves out the hyperfine field of that order, which would split it.", "The remaining notes are on the crystal's structure and ground state.", "In our tests on oxides, the gap in r²SCAN with a U missed measured ones by 0.5 eV on average, and was about as often too wide as too narrow.", "r²SCAN+U can choose the wrong magnetic order, or give one to a crystal that really has none.", "With a U, an order of the d orbitals can distort a crystal far more than it really does."], "caution": "The crystal's structure or ground state is in some doubt; see the notes after the results.", "values": {"sites": {"Ba": {"Vzz_1e21_V_per_m2": 3.24, "asymmetry": 0.03, "isotope": "137Ba", "quadrupole_coupling_size_MHz": 18.5, "highest_NQR_line_MHz": 9.24}, "Co": {"Vzz_1e21_V_per_m2": -7.42, "asymmetry": 0.01, "Vzz_axis": "along c (towards a neighbouring F)", "isotope": "59Co", "quadrupole_coupling_size_MHz": 75.3, "highest_NQR_line_MHz": 16.1}, "C": {"Vzz_1e21_V_per_m2": 2.97, "asymmetry": 0.0}, "O": {"Vzz_1e21_V_per_m2": 11.5, "asymmetry": 0.59, "isotope": "17O", "quadrupole_coupling_size_MHz": 7.1, "highest_NQR_line_MHz": 2.01}, "F1": {"Vzz_1e21_V_per_m2": 4.9, "asymmetry": 0.0}, "F2": {"Vzz_1e21_V_per_m2": 4.68, "asymmetry": 0.0}}}, "structure": {"cell": {"a": 4.866, "c": 9.827}, "sites": [["Ba", "2a", 0, 0, 0], ["Co", "2b", "1/3", "2/3", 0.248], ["C", "2b", "1/3", "2/3", 0.7585], ["O", "6c", 0.1082, 0.3768, 0.7583], ["F", "2b", "1/3", "2/3", 0.0482], ["F", "2b", "1/3", "2/3", 0.4575]], "relaxed_in": "r²SCAN+U (U = 2.3 eV on Co)", "starting_structure": "a calculated one from the Open Quantum Materials Database"}, "ground_state": {"method": "r²SCAN+U", "program": "dft", "energy_above_hull_meV_per_atom": 11, "magnetic_order": "antiferromagnetic"}, "notes_on_the_results": {"notes": ["Among the atoms of Co, Vzz lies along 2 different directions.", "By Löwdin's projections, Co's d orbitals hold 7.21 electrons, and dxy + dx²−y² − (dxz + dyz)/2 − dz² is −0.18, with z along the axis of Vzz. These counts move charge from anions to cations, so they compare only between sites with like neighbours, and to about 0.03 electron. A positive imbalance makes Vzz more positive, but uneven p orbitals, which aren't counted, often outweigh it.", "The remaining notes are on the crystal's structure and ground state.", "The crystal's relaxation began in space group P6_3/m with 16 atoms in the primitive cell, and didn't keep that symmetry.", "The electrons with a U may settle in several states, and this is the lowest that a search found in this cell."]}, "run_times": {"this_property": ["r²SCAN+U single point with electric field gradients (32 atoms, 128 k-points, spin-polarised): 67 s on 16 vCPUs (AMD EPYC).", "r²SCAN+U single point (32 atoms, 128 k-points, spin-polarised): 94 s on 16 vCPUs (AMD EPYC).", "Together these used 43 vCPU-minutes."]}}